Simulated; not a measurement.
{"formula": "SrNiRh2Ga4", "space_group": "R-3m", "property": "optical response and colour of a metal", "method": {"name": "r²SCAN", "program": "dft", "known_error": "In our tests on 21 metals, its reflectance near 633 nm missed the measured one by 4 percentage points in the median, but by 19 to 28 in copper, TiN and AuAl₂, and in an earlier test by 38 in VN."}, "notes": ["The spectrum is that of independent particles, without local fields or spin–orbit coupling. The free electrons' damping isn't calculated, but taken as 0.1 eV. The transitions between bands are smeared by 0.1 eV, and their lifetimes, which would smooth peaks and dips, are left out.", "A reflectance is a flat surface's at normal incidence, and the colour is that of its mirror reflection in daylight. They and ε are means over polarisations. The film is free-standing and has that mean ε, and the sunlight is AM1.5G. The sphere is far smaller than the wavelength, and a value for a range is a mean over photon energy.", "The lowest plasmon is taken as the first energy at which ε₁ rises through zero with an ε₂ under 2, or under 5 if that zero is sharp. The strongest peak of energy loss can lie far higher. Over 8 eV ε₁ often grazes zero, so the plasmon can be many eV wide, and another zero could have counted. Its energy hasn't been tested against measurement."], "values": {"unscreened_plasma_energy_of_free_electrons_eV": 4.38, "least_unscreened_plasma_energy_over_polarisations_eV": 1.75, "polarisation_of_plasmon_and_onset": "across c", "lowest_plasmon_eV": 13.81, "interband_onset_eV": null, "reflectance_percent": {"450 nm": 44, "550 nm": 49, "633 nm": 62, "650 nm": 63}, "permittivity_at_633_nm": {"ε1": -7.4, "ε2": 13}, "interband_ε2": {"0.5 eV": 49, "0.75 eV": 32, "1 eV": 32, "1.25 eV": 23, "1.5 eV": 21, "2 eV": 12, "3 eV": 7.7, "5 eV": 6.1}, "plasmonic_quality_−ε1/ε2_at_633_nm": 0.57, "colour_CIELAB": {"L*": 77, "a*": 6, "b*": 8, "C*": 10}, "sunlight_absorbed_by_an_opaque_piece_percent": 41, "daylight_through_a_10_nm_film_percent": 38, "width_of_hyperbolic_range_eV": 0.0, "absorption_of_a_small_sphere_in_water_um2_per_um3": {"400 to 700 nm": 25, "700 to 1350 nm": 5.2}, "mean_interband_ε2_from_800_to_2500_nm": 30}, "structure": {"cell": {"a": 4.175, "c": 27.731}, "sites": [["Sr", "3a", 0, 0, 0], ["Ni", "3b", 0, 0, 0.5], ["Rh", "6c", 0, 0, 0.2259], ["Ga", "6c", 0, 0, 0.1347], ["Ga", "6c", 0, 0, 0.4096]], "relaxed_in": "r²SCAN", "starting_structure": "a calculated one from the Alexandria database"}, "ground_state": {"method": "r²SCAN", "program": "dft", "energy_above_hull_meV_per_atom": 72, "magnetic_order": "none"}, "notes_on_the_results": {"notes": ["The free electrons' plasma energy is 4.38 eV (5.2 across c and 1.8 along c). The plasmon is given for light polarised across c, where the crystal conducts best. That polarisation's ε₁ first rises through zero at 3.95 eV, but with an ε₂ of 5.6 that is too damped to count as a plasmon. The lowest zero that is sharp, or has little loss, is the plasmon at 13.81 eV.", "Up to 8 eV, the mean ε₂ of the transitions between bands has local peaks of 7.4 at 4.7 eV and 9.4 at 7.1 eV. For light polarised across c, the ε₂ of the transitions between bands is already over 1 at 0.3 eV, the lowest energy that is looked at, so no onset is given. A clear window, in which it stays under 1 just above the plasmon, is looked for only where the plasmon lies under 5 eV.", "At 633 nm, by axis, ε is −9.6 + 12i across c and −3.0 + 16i along c. Depending on the polarisation, it reflects 66% across c and 54% along c, a contrast of 12 points.", "Between 0.5 and 5 eV, a small sphere of it in water absorbs with its most prominent peak at 3.80 eV, where its cross-section for each volume is 50 μm² per μm³ and ε is −1.2 + 5.9i for the polarisation that absorbs most. The sphere's plasmon needs ε₁ near −3.5 and a small ε₂.", "From 2.51 eV to 3.95 eV, ε₁ is negative for one polarisation and positive for another, and that is the widest of several such stretches. But to count as hyperbolic it has to be larger in size than ε₂ in both, and no such range is 0.05 eV wide. Within that stretch it comes nearest at 3.68 eV, where ε is −1.8 + 6.9i across c and 2.3 + 6.5i along c."]}, "run_times": {"this_property": ["r²SCAN single point with independent-particle optics (8 atoms, 512 k-points, 120 bands, k·p interpolation between the k-points): 81 s on 4 vCPUs (AMD EPYC)."]}}